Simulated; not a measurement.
{"formula": "ScPSe2S2", "space_group": "P-1", "property": "band gap under pressure", "method": {"name": "r²SCAN+rVV10, from cells of slightly less and more volume with the shape and atoms relaxed, at 0 K", "program": "dft", "known_error": "In our tests of r²SCAN on nine mostly stiff crystals without moments, the gap's dE/d ln V was on average 1.0 eV from the measured one and its dE/dP 7 meV per GPa, though a soft crystal's error per GPa can be many times that."}, "notes": ["Its molecules, chains or layers are only weakly bound to one another, so the modulus, and any slope per GPa, is rough.", "The remaining notes are on the crystal's structure and ground state.", "The gap in r²SCAN+rVV10 is typically 20 to 30% too narrow, by our tests."], "caution": "The crystal's structure or ground state is in some doubt; see the notes after the results.", "structure": {"cell": {"a": 6.4, "b": 6.719, "c": 6.862, "alpha": 83.04, "beta": 89.08, "gamma": 79.59}, "sites": [["Sc", "2i", 0.2113, 0.187, 0.0672], ["P", "2i", 0.317, 0.7793, 0.81], ["Se", "2i", 0.0702, 0.0563, 0.736], ["Se", "2i", 0.1186, 0.5475, 0.7796], ["S", "2i", 0.4111, 0.7853, 0.0946], ["S", "2i", 0.422, 0.2499, 0.3587]], "relaxed_in": "r²SCAN+rVV10", "starting_structure": "a calculated one from the Open Quantum Materials Database"}, "values": {"gap_slope_with_pressure_meV_per_GPa": -78.4, "gap_slope_with_log_volume_eV": 1.42, "least_direct_gap_slope_with_log_volume_eV": 2.13, "hydrostatic_bulk_modulus_GPa": 18.1}, "ground_state": {"method": "r²SCAN+rVV10", "program": "dft", "energy_above_hull_meV_per_atom": 10, "band_gap_eV": 1.62, "magnetic_order": "none"}, "notes_on_the_results": {"notes": ["With 2% less and more volume (steps of 0.02 in ln V), and the shape and atoms relaxed, the pressure changes by +0.40 and −0.33 GPa, which is a bulk modulus of 18.1 GPa. Each 1% of volume changes a by 0.11%, b by 0.21% and c by 0.66%, and the angles too.", "The r²SCAN+rVV10 gap changes by −29 meV when squeezed and by +28 meV when stretched, so dE/d ln V is 1.42 eV and dE/dP is −78.4 meV per GPa.", "The least direct gap changes by −42 meV when squeezed and by +43 meV when stretched, so its dE/d ln V is 2.13 eV and its dE/dP is −117.2 meV per GPa.", "The remaining notes are on the crystal's structure and ground state.", "Another structure of this formula, one from OQMD in space group P-1 too but with its atoms arranged differently, lies 6 meV per atom below the crystal."]}, "run_times": {"this_property": ["r²SCAN+rVV10 relaxation in a fixed cell, 9 runs (12 atoms, 144 k-points): from 16 s (1 step) to 51 s (6 steps) on 16 vCPUs (AMD EPYC), summing to 4.9 min.", "r²SCAN+rVV10 single point with band energies, 3 runs (12 atoms, 36 k-points): from 8 s to 11 s (both of those: bands at 86 k-points) on 16 vCPUs (AMD EPYC), summing to 29 s.", "Together these used 86 vCPU-minutes."]}}